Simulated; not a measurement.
{"formula": "Sc4CuZn2Ga", "space_group": "R-3m", "property": "Bader charges", "method": {"name": "r²SCAN, with Bader's analysis of the density", "program": "our DFT code", "known_error": "In our tests on over 100 crystals, our DFT code's and VASP's mean charges of an element differed by 0.01 e in the median, and by about 0.3 e at most, in perchlorates, where our DFT code's match a calculation with all the electrons."}, "notes": ["A Bader charge is not an oxidation state: in a salt it's usually smaller, and in an alloy it also counts how the atoms share the space.", "Our own script averages the atoms' charges, and gives any maximum of the density on a bond between two like atoms of a non-metal or metalloid to those atoms.", "Electrons between the atoms, as in an electride, count as an atom's unless the density has a maximum there."], "values": {"mean_charges_e": {"Sc": 1.46, "Cu": -1.6, "Zn": -1.31, "Ga": -1.61}, "mean_basin_volumes_Å3": {"Sc": 12.1, "Cu": 23.7, "Zn": 23.4, "Ga": 26.5}}, "structure": {"cell": {"a": 4.682, "c": 22.934}, "sites": [["Sc", "6c", 0, 0, 0.1227], ["Sc", "6c", 0, 0, 0.373], ["Cu", "3a", 0, 0, 0], ["Zn", "6c", 0, 0, 0.2504], ["Ga", "3b", 0, 0, 0.5]], "relaxed_in": "r²SCAN", "starting_structure": "a calculated one from the Alexandria database"}, "ground_state": {"method": "r²SCAN", "program": "our DFT code", "energy_above_hull_meV_per_atom": 11, "magnetic_order": "none"}, "run_times": {"this_property": ["Our DFT code, r²SCAN single point with Bader charges (8 atoms, 784 k-points): 29 s on 4 vCPUs (AMD EPYC)."]}}